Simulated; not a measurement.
{"series": "the step X• + H₂ → X–H + H (X is the site's own atom), at the dangling bonds in a stack of SiO₂ on GaN(1-100)", "what_changes": "the site", "about": "These values are gathered from the members' own records, and the series may have further members that aren't given here. A pair of members is compared in the methods that have both. The methods disagree on it if two put it in opposite orders, each by more than any stated margin, and it's otherwise too close to tell if one is within that margin. Signs are counted likewise. A percentage is null where the mean size is within the margin. Agreement between methods doesn't show that they're right.", "quantities": [{"quantity": "the barrier from the start, in eV", "methods_and_checks": ["Plane-wave PAW DFT, with waves that fade out about a cutoff of 510 eV and end at 561, the one k-point (¼, ¼, ¼) and 0.01 eV of Gaussian smearing. A learned potential proposed each route, and r²SCAN and HSE06 each relaxed its ends and its elastic band, unless a member's note says otherwise. The other hybrids are single points on HSE06's path, and the other functionals on r²SCAN's. Each member has its own lowest route, so the partner atoms can differ, as well as what the series changes. A route has a start and an end. Each is this route's own local minimum, with the reactants or the products side by side, and their lowest form can lie well under it. A site alone was relaxed once from the clean stack's structure, with no search for lower forms. Against 10 measured activation energies of H₂'s reaction with dangling bonds and of the H's loss, with zero-point terms, HSE06 was 0.35 eV off on average (16% of their size). That missed our marks, but beat predicting no change between like cases. The others' mean misses were: HISS 0.36 eV (17%), r²SCAN 0.39 eV (18%). At the Si and Ge of a channel, its barriers counted from H₂ in the gas were on average 0.33 eV too low (21%), and its energies to free an H atom 0.48 eV too high (18%). Some of the measured barriers count from H₂ dissolved in the oxide, which could move that first error by 0.1 eV (6%) either way. Those are all in Si, SiGe, SiC or SiO₂, and no other material's, passivant's or step's energy was checked."], "members": [{"member": "a dangling bond on Ga, backed by three N, at H161, 0.7 Å into the GaN from interface 1, GaN(1-100) under SiO₂", "note": "In HSE06 and r²SCAN the end reacted as it relaxed, so it was relaxed again with H270–H271 held apart, at about a learned potential's distance. It is no minimum, and energies that count from it depend on that distance. In HSE06 and r²SCAN the program warned that the band's barrier is doubtful. In HSE06 and r²SCAN no point of the path is higher than its end, which stands for the top.", "HSE06": 0.97, "HISS": 0.93, "LC-ωPBE": 0.81, "r²SCAN": 0.94, "r²SCAN+rVV10": 0.93, "RPBE": 1.09}, {"member": "a dangling bond on Ga, backed by three N, at H163, 0.7 Å into the GaN from interface 2, GaN(1-100) under SiO₂", "note": "In HSE06 and r²SCAN the program warned that the band's barrier is doubtful. In HSE06 and r²SCAN no point of the path is higher than its end, which stands for the top. In r²SCAN the end reacted as it relaxed, so it was relaxed again with H270–H271 held apart, at about a learned potential's distance. It is no minimum, and energies that count from it depend on that distance.", "HSE06": 1.2, "HISS": 1.08, "LC-ωPBE": 1.03, "r²SCAN": 1.22, "r²SCAN+rVV10": 1.2, "RPBE": 1.47}, {"member": "a dangling bond on N, backed by three Ga, at H162, 0.8 Å into the GaN from interface 1, GaN(1-100) under SiO₂", "note": "In r²SCAN another route's end, with the products placed otherwise, lies 0.07 eV under this one's, so the barrier from there is that much higher.", "HSE06": 0.07, "HISS": 0.17, "LC-ωPBE": 0.16, "r²SCAN": 0.07, "r²SCAN+rVV10": 0.06, "RPBE": 0.02}, {"member": "a dangling bond on N, backed by three Ga, at H164, 0.7 Å into the GaN from interface 2, GaN(1-100) under SiO₂", "HSE06": 0.22, "HISS": 0.3, "LC-ωPBE": 0.3, "r²SCAN": 0.2, "r²SCAN+rVV10": 0.18, "RPBE": 0.32}], "agreement": {"margin": 0.05, "all methods": {"on_each_member's_sign": {"agree": 3, "disagree": 0, "too_close_to_tell": 1}, "on_each_pair's_order": {"agree": 6, "disagree": 0}}, "HISS against HSE06": {"on_each_member's_sign": {"agree": 4, "disagree": 0}, "on_each_pair's_order": {"agree": 6, "disagree": 0}, "mean_difference": 0.005, "mean_absolute_difference_as_percent_of_the_mean_size": 13.8, "mean_absolute_difference_in_changes_between_members_as_percent_of_their_mean_size": 18.8}, "LC-ωPBE against HSE06": {"on_each_member's_sign": {"agree": 4, "disagree": 0}, "on_each_pair's_order": {"agree": 6, "disagree": 0}, "mean_difference": -0.04, "mean_absolute_difference_as_percent_of_the_mean_size": 20.3, "mean_absolute_difference_in_changes_between_members_as_percent_of_their_mean_size": 24.6}, "r²SCAN against HSE06": {"on_each_member's_sign": {"agree": 4, "disagree": 0}, "on_each_pair's_order": {"agree": 6, "disagree": 0}, "mean_difference": -0.0075, "mean_absolute_difference_as_percent_of_the_mean_size": 2.8, "mean_absolute_difference_in_changes_between_members_as_percent_of_their_mean_size": 4.1}, "r²SCAN+rVV10 against HSE06": {"on_each_member's_sign": {"agree": 4, "disagree": 0}, "on_each_pair's_order": {"agree": 6, "disagree": 0}, "mean_difference": -0.0225, "mean_absolute_difference_as_percent_of_the_mean_size": 3.7, "mean_absolute_difference_in_changes_between_members_as_percent_of_their_mean_size": 3.6}, "RPBE against HSE06": {"on_each_member's_sign": {"agree": 3, "disagree": 0, "too_close_to_tell": 1}, "on_each_pair's_order": {"agree": 6, "disagree": 0}, "mean_difference": 0.11, "mean_absolute_difference_as_percent_of_the_mean_size": 22.0, "mean_absolute_difference_in_changes_between_members_as_percent_of_their_mean_size": 23.7}}}, {"quantity": "the reverse barrier, in eV", "methods_and_checks": ["Plane-wave PAW DFT, with waves that fade out about a cutoff of 510 eV and end at 561, the one k-point (¼, ¼, ¼) and 0.01 eV of Gaussian smearing. A learned potential proposed each route, and r²SCAN and HSE06 each relaxed its ends and its elastic band, unless a member's note says otherwise. The other hybrids are single points on HSE06's path, and the other functionals on r²SCAN's. Each member has its own lowest route, so the partner atoms can differ, as well as what the series changes. A route has a start and an end. Each is this route's own local minimum, with the reactants or the products side by side, and their lowest form can lie well under it. A site alone was relaxed once from the clean stack's structure, with no search for lower forms. Against 10 measured activation energies of H₂'s reaction with dangling bonds and of the H's loss, with zero-point terms, HSE06 was 0.35 eV off on average (16% of their size). That missed our marks, but beat predicting no change between like cases. The others' mean misses were: HISS 0.36 eV (17%), r²SCAN 0.39 eV (18%). At the Si and Ge of a channel, its barriers counted from H₂ in the gas were on average 0.33 eV too low (21%), and its energies to free an H atom 0.48 eV too high (18%). Some of the measured barriers count from H₂ dissolved in the oxide, which could move that first error by 0.1 eV (6%) either way. Those are all in Si, SiGe, SiC or SiO₂, and no other material's, passivant's or step's energy was checked."], "members": [{"member": "a dangling bond on Ga, backed by three N, at H161, 0.7 Å into the GaN from interface 1, GaN(1-100) under SiO₂", "note": "In HSE06 and r²SCAN the end reacted as it relaxed, so it was relaxed again with H270–H271 held apart, at about a learned potential's distance. It is no minimum, and energies that count from it depend on that distance. In HSE06 and r²SCAN the program warned that the band's barrier is doubtful. In HSE06 and r²SCAN no point of the path is higher than its end, which stands for the top.", "HSE06": 0.0, "HISS": 0.0, "LC-ωPBE": 0.0, "r²SCAN": 0.0, "r²SCAN+rVV10": 0.0, "RPBE": 0.0}, {"member": "a dangling bond on Ga, backed by three N, at H163, 0.7 Å into the GaN from interface 2, GaN(1-100) under SiO₂", "note": "In HSE06 and r²SCAN the program warned that the band's barrier is doubtful. In HSE06 and r²SCAN no point of the path is higher than its end, which stands for the top. In r²SCAN the end reacted as it relaxed, so it was relaxed again with H270–H271 held apart, at about a learned potential's distance. It is no minimum, and energies that count from it depend on that distance.", "HSE06": 0.0, "HISS": 0.0, "LC-ωPBE": 0.0, "r²SCAN": 0.0, "r²SCAN+rVV10": 0.0, "RPBE": 0.0}, {"member": "a dangling bond on N, backed by three Ga, at H162, 0.8 Å into the GaN from interface 1, GaN(1-100) under SiO₂", "note": "In r²SCAN another route's end, with the products placed otherwise, lies 0.07 eV under this one's, so the barrier from there is that much higher.", "HSE06": 0.56, "HISS": 0.65, "LC-ωPBE": 0.71, "r²SCAN": 0.45, "r²SCAN+rVV10": 0.46, "RPBE": 0.37}, {"member": "a dangling bond on N, backed by three Ga, at H164, 0.7 Å into the GaN from interface 2, GaN(1-100) under SiO₂", "HSE06": 0.68, "HISS": 0.76, "LC-ωPBE": 0.83, "r²SCAN": 0.51, "r²SCAN+rVV10": 0.53, "RPBE": 0.53}], "agreement": {"margin": 0.05, "all methods": {"on_each_member's_sign": {"agree": 2, "disagree": 0, "too_close_to_tell": 2}, "on_each_pair's_order": {"agree": 5, "disagree": 0, "too_close_to_tell": 1}}, "HISS against HSE06": {"on_each_member's_sign": {"agree": 2, "disagree": 0, "too_close_to_tell": 2}, "on_each_pair's_order": {"agree": 5, "disagree": 0, "too_close_to_tell": 1}, "mean_difference": 0.0425, "mean_absolute_difference_as_percent_of_the_mean_size": 13.7, "mean_absolute_difference_in_changes_between_members_as_percent_of_their_mean_size": 13.5}, "LC-ωPBE against HSE06": {"on_each_member's_sign": {"agree": 2, "disagree": 0, "too_close_to_tell": 2}, "on_each_pair's_order": {"agree": 5, "disagree": 0, "too_close_to_tell": 1}, "mean_difference": 0.075, "mean_absolute_difference_as_percent_of_the_mean_size": 24.2, "mean_absolute_difference_in_changes_between_members_as_percent_of_their_mean_size": 23.1}, "r²SCAN against HSE06": {"on_each_member's_sign": {"agree": 2, "disagree": 0, "too_close_to_tell": 2}, "on_each_pair's_order": {"agree": 5, "disagree": 0, "too_close_to_tell": 1}, "mean_difference": -0.07, "mean_absolute_difference_as_percent_of_the_mean_size": 22.6, "mean_absolute_difference_in_changes_between_members_as_percent_of_their_mean_size": 23.8}, "r²SCAN+rVV10 against HSE06": {"on_each_member's_sign": {"agree": 2, "disagree": 0, "too_close_to_tell": 2}, "on_each_pair's_order": {"agree": 5, "disagree": 0, "too_close_to_tell": 1}, "mean_difference": -0.0625, "mean_absolute_difference_as_percent_of_the_mean_size": 20.2, "mean_absolute_difference_in_changes_between_members_as_percent_of_their_mean_size": 21.2}, "RPBE against HSE06": {"on_each_member's_sign": {"agree": 2, "disagree": 0, "too_close_to_tell": 2}, "on_each_pair's_order": {"agree": 5, "disagree": 0, "too_close_to_tell": 1}, "mean_difference": -0.085, "mean_absolute_difference_as_percent_of_the_mean_size": 27.4, "mean_absolute_difference_in_changes_between_members_as_percent_of_their_mean_size": 27.7}}}, {"quantity": "the reaction energy, in eV", "methods_and_checks": ["Plane-wave PAW DFT, with waves that fade out about a cutoff of 510 eV and end at 561, the one k-point (¼, ¼, ¼) and 0.01 eV of Gaussian smearing. A learned potential proposed each route, and r²SCAN and HSE06 each relaxed its ends and its elastic band, unless a member's note says otherwise. The other hybrids are single points on HSE06's path, and the other functionals on r²SCAN's. Each member has its own lowest route, so the partner atoms can differ, as well as what the series changes. A route has a start and an end. Each is this route's own local minimum, with the reactants or the products side by side, and their lowest form can lie well under it. A site alone was relaxed once from the clean stack's structure, with no search for lower forms. Against 10 measured activation energies of H₂'s reaction with dangling bonds and of the H's loss, with zero-point terms, HSE06 was 0.35 eV off on average (16% of their size). That missed our marks, but beat predicting no change between like cases. The others' mean misses were: HISS 0.36 eV (17%), r²SCAN 0.39 eV (18%). At the Si and Ge of a channel, its barriers counted from H₂ in the gas were on average 0.33 eV too low (21%), and its energies to free an H atom 0.48 eV too high (18%). Some of the measured barriers count from H₂ dissolved in the oxide, which could move that first error by 0.1 eV (6%) either way. Those are all in Si, SiGe, SiC or SiO₂, and no other material's, passivant's or step's energy was checked."], "members": [{"member": "a dangling bond on Ga, backed by three N, at H161, 0.7 Å into the GaN from interface 1, GaN(1-100) under SiO₂", "note": "In HSE06 and r²SCAN the end reacted as it relaxed, so it was relaxed again with H270–H271 held apart, at about a learned potential's distance. It is no minimum, and energies that count from it depend on that distance. In HSE06 and r²SCAN the program warned that the band's barrier is doubtful. In HSE06 and r²SCAN no point of the path is higher than its end, which stands for the top.", "HSE06": 0.97, "HISS": 0.93, "LC-ωPBE": 0.81, "r²SCAN": 0.94, "r²SCAN+rVV10": 0.93, "RPBE": 1.09}, {"member": "a dangling bond on Ga, backed by three N, at H163, 0.7 Å into the GaN from interface 2, GaN(1-100) under SiO₂", "note": "In HSE06 and r²SCAN the program warned that the band's barrier is doubtful. In HSE06 and r²SCAN no point of the path is higher than its end, which stands for the top. In r²SCAN the end reacted as it relaxed, so it was relaxed again with H270–H271 held apart, at about a learned potential's distance. It is no minimum, and energies that count from it depend on that distance.", "HSE06": 1.2, "HISS": 1.08, "LC-ωPBE": 1.03, "r²SCAN": 1.22, "r²SCAN+rVV10": 1.2, "RPBE": 1.47}, {"member": "a dangling bond on N, backed by three Ga, at H162, 0.8 Å into the GaN from interface 1, GaN(1-100) under SiO₂", "note": "In r²SCAN another route's end, with the products placed otherwise, lies 0.07 eV under this one's, so the barrier from there is that much higher.", "HSE06": -0.49, "HISS": -0.48, "LC-ωPBE": -0.56, "r²SCAN": -0.38, "r²SCAN+rVV10": -0.4, "RPBE": -0.35}, {"member": "a dangling bond on N, backed by three Ga, at H164, 0.7 Å into the GaN from interface 2, GaN(1-100) under SiO₂", "HSE06": -0.46, "HISS": -0.47, "LC-ωPBE": -0.53, "r²SCAN": -0.32, "r²SCAN+rVV10": -0.35, "RPBE": -0.21}], "agreement": {"margin": 0.05, "all methods": {"on_each_member's_sign": {"agree": 4, "disagree": 0}, "on_each_pair's_order": {"agree": 5, "disagree": 0, "too_close_to_tell": 1}}, "HISS against HSE06": {"on_each_member's_sign": {"agree": 4, "disagree": 0}, "on_each_pair's_order": {"agree": 5, "disagree": 0, "too_close_to_tell": 1}, "mean_difference": -0.04, "mean_absolute_difference_as_percent_of_the_mean_size": 5.8, "mean_absolute_difference_in_changes_between_members_as_percent_of_their_mean_size": 6.5}, "LC-ωPBE against HSE06": {"on_each_member's_sign": {"agree": 4, "disagree": 0}, "on_each_pair's_order": {"agree": 5, "disagree": 0, "too_close_to_tell": 1}, "mean_difference": -0.117, "mean_absolute_difference_as_percent_of_the_mean_size": 15.1, "mean_absolute_difference_in_changes_between_members_as_percent_of_their_mean_size": 6.0}, "r²SCAN against HSE06": {"on_each_member's_sign": {"agree": 4, "disagree": 0}, "on_each_pair's_order": {"agree": 5, "disagree": 0, "too_close_to_tell": 1}, "mean_difference": 0.06, "mean_absolute_difference_as_percent_of_the_mean_size": 9.6, "mean_absolute_difference_in_changes_between_members_as_percent_of_their_mean_size": 9.2}, "r²SCAN+rVV10 against HSE06": {"on_each_member's_sign": {"agree": 4, "disagree": 0}, "on_each_pair's_order": {"agree": 5, "disagree": 0, "too_close_to_tell": 1}, "mean_difference": 0.04, "mean_absolute_difference_as_percent_of_the_mean_size": 7.7, "mean_absolute_difference_in_changes_between_members_as_percent_of_their_mean_size": 8.3}, "RPBE against HSE06": {"on_each_member's_sign": {"agree": 4, "disagree": 0}, "on_each_pair's_order": {"agree": 5, "disagree": 0, "too_close_to_tell": 1}, "mean_difference": 0.195, "mean_absolute_difference_as_percent_of_the_mean_size": 25.0, "mean_absolute_difference_in_changes_between_members_as_percent_of_their_mean_size": 8.6}}}, {"quantity": "the top's height over the separated reactants, with the site neutral, any molecule in the gas and any carrier at the band edge of GaN, in eV", "methods_and_checks": ["Plane-wave PAW DFT, with waves that fade out about a cutoff of 510 eV and end at 561, the one k-point (¼, ¼, ¼) and 0.01 eV of Gaussian smearing. A learned potential proposed each route, and r²SCAN and HSE06 each relaxed its ends and its elastic band, unless a member's note says otherwise. The other hybrids are single points on HSE06's path, and the other functionals on r²SCAN's. Each member has its own lowest route, so the partner atoms can differ, as well as what the series changes. A route has a start and an end. Each is this route's own local minimum, with the reactants or the products side by side, and their lowest form can lie well under it. A site alone was relaxed once from the clean stack's structure, with no search for lower forms. Against 10 measured activation energies of H₂'s reaction with dangling bonds and of the H's loss, with zero-point terms, HSE06 was 0.35 eV off on average (16% of their size). That missed our marks, but beat predicting no change between like cases. The others' mean misses were: HISS 0.36 eV (17%), r²SCAN 0.39 eV (18%). At the Si and Ge of a channel, its barriers counted from H₂ in the gas were on average 0.33 eV too low (21%), and its energies to free an H atom 0.48 eV too high (18%). Some of the measured barriers count from H₂ dissolved in the oxide, which could move that first error by 0.1 eV (6%) either way. Those are all in Si, SiGe, SiC or SiO₂, and no other material's, passivant's or step's energy was checked."], "members": [{"member": "a dangling bond on Ga, backed by three N, at H161, 0.7 Å into the GaN from interface 1, GaN(1-100) under SiO₂", "note": "In HSE06 and r²SCAN the end reacted as it relaxed, so it was relaxed again with H270–H271 held apart, at about a learned potential's distance. It is no minimum, and energies that count from it depend on that distance. In HSE06 and r²SCAN the program warned that the band's barrier is doubtful. In HSE06 and r²SCAN no point of the path is higher than its end, which stands for the top.", "HSE06": 1.43, "HISS": 1.32, "LC-ωPBE": 1.27, "r²SCAN": 1.34, "r²SCAN+rVV10": 1.22, "RPBE": 1.9}, {"member": "a dangling bond on Ga, backed by three N, at H163, 0.7 Å into the GaN from interface 2, GaN(1-100) under SiO₂", "note": "In HSE06 and r²SCAN the program warned that the band's barrier is doubtful. In HSE06 and r²SCAN no point of the path is higher than its end, which stands for the top. In r²SCAN the end reacted as it relaxed, so it was relaxed again with H270–H271 held apart, at about a learned potential's distance. It is no minimum, and energies that count from it depend on that distance.", "HSE06": 1.34, "HISS": 1.18, "LC-ωPBE": 1.16, "r²SCAN": 1.3, "r²SCAN+rVV10": 1.18, "RPBE": 1.85}, {"member": "a dangling bond on N, backed by three Ga, at H162, 0.8 Å into the GaN from interface 1, GaN(1-100) under SiO₂", "note": "In r²SCAN another route's end, with the products placed otherwise, lies 0.07 eV under this one's, so the barrier from there is that much higher.", "HSE06": 0.35, "HISS": 0.39, "LC-ωPBE": 0.42, "r²SCAN": 0.26, "r²SCAN+rVV10": 0.14, "RPBE": 0.65}, {"member": "a dangling bond on N, backed by three Ga, at H164, 0.7 Å into the GaN from interface 2, GaN(1-100) under SiO₂", "HSE06": 0.22, "HISS": 0.28, "LC-ωPBE": 0.31, "r²SCAN": 0.16, "r²SCAN+rVV10": 0.05, "RPBE": 0.4}], "agreement": {"margin": 0.05, "all methods": {"on_each_member's_sign": {"agree": 3, "disagree": 0, "too_close_to_tell": 1}, "on_each_pair's_order": {"agree": 5, "disagree": 0, "too_close_to_tell": 1}}, "HISS against HSE06": {"on_each_member's_sign": {"agree": 4, "disagree": 0}, "on_each_pair's_order": {"agree": 6, "disagree": 0}, "mean_difference": -0.0425, "mean_absolute_difference_as_percent_of_the_mean_size": 11.1, "mean_absolute_difference_in_changes_between_members_as_percent_of_their_mean_size": 17.5}, "LC-ωPBE against HSE06": {"on_each_member's_sign": {"agree": 4, "disagree": 0}, "on_each_pair's_order": {"agree": 6, "disagree": 0}, "mean_difference": -0.045, "mean_absolute_difference_as_percent_of_the_mean_size": 15.0, "mean_absolute_difference_in_changes_between_members_as_percent_of_their_mean_size": 22.5}, "r²SCAN against HSE06": {"on_each_member's_sign": {"agree": 4, "disagree": 0}, "on_each_pair's_order": {"agree": 5, "disagree": 0, "too_close_to_tell": 1}, "mean_difference": -0.07, "mean_absolute_difference_as_percent_of_the_mean_size": 8.4, "mean_absolute_difference_in_changes_between_members_as_percent_of_their_mean_size": 3.9}, "r²SCAN+rVV10 against HSE06": {"on_each_member's_sign": {"agree": 3, "disagree": 0, "too_close_to_tell": 1}, "on_each_pair's_order": {"agree": 5, "disagree": 0, "too_close_to_tell": 1}, "mean_difference": -0.188, "mean_absolute_difference_as_percent_of_the_mean_size": 22.5, "mean_absolute_difference_in_changes_between_members_as_percent_of_their_mean_size": 4.1}, "RPBE against HSE06": {"on_each_member's_sign": {"agree": 4, "disagree": 0}, "on_each_pair's_order": {"agree": 5, "disagree": 0, "too_close_to_tell": 1}, "mean_difference": 0.365, "mean_absolute_difference_as_percent_of_the_mean_size": 43.7, "mean_absolute_difference_in_changes_between_members_as_percent_of_their_mean_size": 25.1}}}, {"quantity": "the reaction energy between the separated reactants and products, in eV", "methods_and_checks": ["Plane-wave PAW DFT, with waves that fade out about a cutoff of 510 eV and end at 561, the one k-point (¼, ¼, ¼) and 0.01 eV of Gaussian smearing. A learned potential proposed each route, and r²SCAN and HSE06 each relaxed its ends and its elastic band, unless a member's note says otherwise. The other hybrids are single points on HSE06's path, and the other functionals on r²SCAN's. Each member has its own lowest route, so the partner atoms can differ, as well as what the series changes. A route has a start and an end. Each is this route's own local minimum, with the reactants or the products side by side, and their lowest form can lie well under it. A site alone was relaxed once from the clean stack's structure, with no search for lower forms. Against 10 measured activation energies of H₂'s reaction with dangling bonds and of the H's loss, with zero-point terms, HSE06 was 0.35 eV off on average (16% of their size). That missed our marks, but beat predicting no change between like cases. The others' mean misses were: HISS 0.36 eV (17%), r²SCAN 0.39 eV (18%). At the Si and Ge of a channel, its barriers counted from H₂ in the gas were on average 0.33 eV too low (21%), and its energies to free an H atom 0.48 eV too high (18%). Some of the measured barriers count from H₂ dissolved in the oxide, which could move that first error by 0.1 eV (6%) either way. Those are all in Si, SiGe, SiC or SiO₂, and no other material's, passivant's or step's energy was checked."], "members": [{"member": "a dangling bond on Ga, backed by three N, at H161, 0.7 Å into the GaN from interface 1, GaN(1-100) under SiO₂", "note": "In HSE06 and r²SCAN the end reacted as it relaxed, so it was relaxed again with H270–H271 held apart, at about a learned potential's distance. It is no minimum, and energies that count from it depend on that distance. In HSE06 and r²SCAN the program warned that the band's barrier is doubtful. In HSE06 and r²SCAN no point of the path is higher than its end, which stands for the top.", "HSE06": 1.21, "HISS": 1.07, "LC-ωPBE": 1.03, "r²SCAN": 1.31, "r²SCAN+rVV10": 1.27, "RPBE": 1.58}, {"member": "a dangling bond on Ga, backed by three N, at H163, 0.7 Å into the GaN from interface 2, GaN(1-100) under SiO₂", "note": "In HSE06 and r²SCAN the program warned that the band's barrier is doubtful. In HSE06 and r²SCAN no point of the path is higher than its end, which stands for the top. In r²SCAN the end reacted as it relaxed, so it was relaxed again with H270–H271 held apart, at about a learned potential's distance. It is no minimum, and energies that count from it depend on that distance.", "HSE06": 1.25, "HISS": 1.1, "LC-ωPBE": 1.05, "r²SCAN": 1.35, "r²SCAN+rVV10": 1.31, "RPBE": 1.62}, {"member": "a dangling bond on N, backed by three Ga, at H162, 0.8 Å into the GaN from interface 1, GaN(1-100) under SiO₂", "note": "In r²SCAN another route's end, with the products placed otherwise, lies 0.07 eV under this one's, so the barrier from there is that much higher.", "HSE06": -0.45, "HISS": -0.47, "LC-ωPBE": -0.52, "r²SCAN": -0.25, "r²SCAN+rVV10": -0.3, "RPBE": -0.16}, {"member": "a dangling bond on N, backed by three Ga, at H164, 0.7 Å into the GaN from interface 2, GaN(1-100) under SiO₂", "HSE06": -0.47, "HISS": -0.48, "LC-ωPBE": -0.53, "r²SCAN": -0.27, "r²SCAN+rVV10": -0.31, "RPBE": -0.21}], "agreement": {"margin": 0.05, "all methods": {"on_each_member's_sign": {"agree": 4, "disagree": 0}, "on_each_pair's_order": {"agree": 4, "disagree": 0, "too_close_to_tell": 2}}, "HISS against HSE06": {"on_each_member's_sign": {"agree": 4, "disagree": 0}, "on_each_pair's_order": {"agree": 4, "disagree": 0, "too_close_to_tell": 2}, "mean_difference": -0.08, "mean_absolute_difference_as_percent_of_the_mean_size": 9.5, "mean_absolute_difference_in_changes_between_members_as_percent_of_their_mean_size": 7.9}, "LC-ωPBE against HSE06": {"on_each_member's_sign": {"agree": 4, "disagree": 0}, "on_each_pair's_order": {"agree": 4, "disagree": 0, "too_close_to_tell": 2}, "mean_difference": -0.128, "mean_absolute_difference_as_percent_of_the_mean_size": 15.1, "mean_absolute_difference_in_changes_between_members_as_percent_of_their_mean_size": 7.8}, "r²SCAN against HSE06": {"on_each_member's_sign": {"agree": 4, "disagree": 0}, "on_each_pair's_order": {"agree": 4, "disagree": 0, "too_close_to_tell": 2}, "mean_difference": 0.15, "mean_absolute_difference_as_percent_of_the_mean_size": 17.8, "mean_absolute_difference_in_changes_between_members_as_percent_of_their_mean_size": 5.9}, "r²SCAN+rVV10 against HSE06": {"on_each_member's_sign": {"agree": 4, "disagree": 0}, "on_each_pair's_order": {"agree": 4, "disagree": 0, "too_close_to_tell": 2}, "mean_difference": 0.108, "mean_absolute_difference_as_percent_of_the_mean_size": 12.7, "mean_absolute_difference_in_changes_between_members_as_percent_of_their_mean_size": 5.7}, "RPBE against HSE06": {"on_each_member's_sign": {"agree": 4, "disagree": 0}, "on_each_pair's_order": {"agree": 4, "disagree": 0, "too_close_to_tell": 2}, "mean_difference": 0.323, "mean_absolute_difference_as_percent_of_the_mean_size": 38.2, "mean_absolute_difference_in_changes_between_members_as_percent_of_their_mean_size": 6.0}}}]}